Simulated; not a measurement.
{"formula": "Gd2Pd2Cd", "space_group": "P4/mbm", "property": "Mössbauer parameters", "of": {"nucleus": "155Gd"}, "method": {"name": "r²SCAN", "program": "dft", "known_error": "In our tests its isomer shifts missed 17 measured ones by 0.02 mm/s on average, of a range of 0.7."}, "notes": ["The parameters are for atoms at rest. Velocities are for the γ ray of 86.5 keV. The coupling is eQVzz, for the ground level's tabulated quadrupole moment Q of +1270 mb (Stone, IAEA, INDC(NDS)-0833, 2021).", "The isomer shift is against a source in SmPd₃, from the density at the nucleus by a straight line that is fitted to the measured shifts of 17 sites. Thirteen of those sites are in closely related silicides, and none is in an oxide. In our tests on three metals, Vzz was 0.4 to 1.6 times the measured one.", "Spin–orbit coupling is left out, which can move the gradients at and beside Gd. In our tests it moved some heavy elements' by next to nothing, and Bi's in Bi₂Se₃ by over half.", "The gradients are those of the magnetic state, whose order, uneven filling of the orbitals or slight distortion can give a site a gradient or an asymmetry that the structure's symmetry forbids.", "The remaining notes are on the crystal's structure and ground state.", "r²SCAN can choose the wrong magnetic order in a metal."], "structure": {"cell": {"a": 7.688, "c": 3.787}, "sites": [["Gd", "4g", 0.1733, 0.6733, 0], ["Pd", "4h", 0.3716, 0.8716, 0.5], ["Cd", "2b", 0, 0, 0.5]], "relaxed_in": "r²SCAN", "starting_structure": "a calculated one from the Materials Project"}, "values": {"sites": {"Gd": {"isomer_shift_mm_per_s": 0.22, "quadrupole_coupling_mm_per_s": 2.67, "Vzz_1e21_V_per_m2": 6.08, "asymmetry": 0.03, "Vzz_axis": "at right angles to c"}}}, "ground_state": {"method": "r²SCAN", "program": "dft", "energy_above_hull_meV_per_atom": 0, "magnetic_order": "antiferromagnetic"}, "notes_on_the_results": {"notes": ["No hyperfine field is given, since in our tests at Eu and Gd its contact part was 3 to 8 times the whole measured field."]}, "run_times": {"this_property": ["r²SCAN single point with electric field gradients, 2 runs (20 atoms, spin-polarised): 58 s (200 k-points) and 2.5 min (432 k-points) on 16 vCPUs (AMD EPYC)."]}}